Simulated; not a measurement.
{"formula": "AgAl3As2Se2", "space_group": "P-4m2", "property": "point defect", "of": {"defect": "As on Al's site", "site": ["Al", "1d", 0, 0, 0.5]}, "method": {"name": "HSE06 supercell at one k-point, with the atoms held where r²SCAN left them after a search in PBEsol, and corrected for its size", "program": "VASP 6.6.1, with our DFT code for the band gap and the permittivities, and pydefect 0.10.1 for the correction", "known_error": "This sort of defect wasn't checked systematically, but donors' levels deeper than 0.1 eV were 0.3 eV from measured ones on average, and anion vacancies' 0.5 eV."}, "notes": ["Only the nearest neighbours are listed, so longer bonds may be left out.", "The remaining notes are on the crystal's structure and ground state.", "r²SCAN puts Cu's and Ag's filled d levels too high, so such a compound's gap is typically 0.6 to 1.1 eV too narrow, and can close."], "caution": "Some of these results are doubtful; see the notes after them.", "structure": {"cell": {"a": 3.989, "c": 11.963}, "sites": [["Ag", "1a", 0, 0, 0], ["Al", "1d", 0, 0, 0.5], ["Al", "2f", 0.5, 0.5, 0.2622], ["As", "2g", 0, 0.5, 0.3806], ["Se", "2g", 0, 0.5, 0.8536]], "relaxed_in": "r²SCAN", "starting_structure": "a calculated one, made by putting other elements into a structure from the Materials Project or the Crystallography Open Database and relaxing it with the learned potential PET-OMat"}, "values": {"host_band_gap_eV": 2.06, "stable_charges": [1, 0], "further_charges_may_be_stable": true, "transition_levels": [{"charges": "+1/0", "above_valence_band_eV": 0.94, "below_conduction_band_eV": 1.12}]}, "ground_state": {"method": "r²SCAN", "program": "our DFT code", "energy_above_hull_meV_per_atom": 18, "magnetic_order": "none"}, "notes_on_the_results": {"notes": ["Charges from +2 to 0 were calculated, in a supercell of 64 atoms whose images lie 11.3 Å apart. There, at one mean-value k-point, away from Γ, VASP relaxed ten defect structures with PBEsol, and then, with r²SCAN, the best at each charge that the defect held. A relaxation stops, often at its first step in the second functional, once it is predicted to gain under 4 meV more in the first or 8 meV in the second, and that gain is counted. One that runs out of steps may have up to 50 meV left. The size correction (after Kumagai and Oba) uses a static permittivity of 8.9 to 9.4 by axis. Of two sites it is on the one that is lowest at a charge of +2, by 0.83 eV in PBEsol. Its other charges were started only there, and on another site its levels may differ.", "VASP then ran HSE06 on three of the defect's structures and on the perfect cell, with the atoms held. Those are the states that were stable in r²SCAN or might become so, and the hybrid hasn't tested any other charge. The valence-band top is the perfect cell's highest level, moved by r²SCAN's step from its k-point to the true top, and the gap of 2.1 eV is HSE06's by our DFT code.", "A charge of +2 isn't counted, since its last carriers may belong to the host, and stay near the defect only in so small a cell. But it may be a real state of the defect.", "As the Fermi level rises through the gap, the defect's charge seems to go from +2 to +1, then 0. (+2/+1) isn't settled, and came out 0.49 eV above the valence-band top and 1.57 eV below the conduction-band bottom. (+1/0) lies 0.94 eV above the valence-band top and 1.12 eV below the conduction-band bottom. No negative state was found to be stable in the gap.", "Counting from the valence-band top, the study from r²SCAN's energies, in the same gap, has (+1/0) at 0.90 eV.", "At a charge of +2, it has 4 As at 2.49 Å, where Al had 4 As at 2.45 Å. At a charge of +1, with one unpaired electron and 78% of the atoms' spin on five As, it has 4 As at 2.54 Å, where Al had 4 As at 2.45 Å. At a charge of 0, it has 4 As at 2.54 to 2.60 Å, where Al had 4 As at 2.45 Å.", "No run was made at a negative charge, since the search stops where PBEsol shows no level of the defect's own for more electrons, so such a state isn't ruled out."]}, "run_times": {"this_property": ["Our DFT code, r²SCAN single point (8 atoms, 50 k-points): 8 s on 4 vCPUs (AMD EPYC).", "Our DFT code, HSE06 single point with band energies (8 atoms, 50 k-points, bands at 2 k-points): 29 s on 16 vCPUs (AMD EPYC).", "Our DFT code, r²SCAN single point with band energies (8 atoms, 150 k-points, bands at 4 k-points): 11 s on 4 vCPUs (AMD EPYC).", "Our DFT code, r²SCAN DFPT Γ-point phonons, permittivity and Born charges with their ground state (8 atoms, 100 k-points, further k-points of its own for the field's response): 30 s on 16 vCPUs (AMD EPYC).", "pydefect, finite-size charge corrections, 16 runs: 2 to 3 s each on 4 vCPUs, summing to 42 s.", "Its runs, timed or not, include those on the perfect crystal, and the semilocal search for the defect's structures."]}}